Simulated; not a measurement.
{"formula": "CrMnB", "space_group": "Fddd", "property": "magnetic moments under pressure", "method": {"name": "r²SCAN, from cells of slightly less and more volume with the shape and atoms relaxed, at 0 K", "program": "dft", "known_error": "In our tests of r²SCAN on three strongly magnetic metals, the net moment's fall with pressure was within 12% of the measured one in two of them, but three times too small in YFe₂, and in 29 crystals whose d ln m/d ln V was 1 or more, another meta-GGA found no magnetic order in half, and typically differed by a factor of two in the rest."}, "notes": ["r²SCAN can give V, Cr or Mn moments that are too large, or that the real metal lacks, and may then make it far too soft. In one test, on ten metals in which a third or more of the atoms were of those elements and had at least 1 μB, three bulk moduli were 24 to 43% below the measured ones, and the rest within 18%.", "The remaining notes are on the crystal's structure and ground state.", "r²SCAN puts the magnetic metals Cr, Fe and Co too low in energy beside many of their compounds, so one that has been made can seem unstable, most of all where that element is among its competing phases.", "r²SCAN can give a metal moments that are too large, or that the real one lacks, and can choose the wrong order."], "values": {"log_moment_slope_with_log_volume": 2.59, "hydrostatic_bulk_modulus_GPa": 216}, "structure": {"origin_choice": 2, "cell": {"a": 4.222, "b": 7.341, "c": 14.458}, "sites": [["Cr", "16g", 0.125, 0.125, 0.0434], ["Mn", "16f", 0.125, 0.457, 0.125], ["B", "16g", 0.125, 0.125, 0.5006]], "relaxed_in": "r²SCAN", "starting_structure": "a calculated one from the Open Quantum Materials Database"}, "ground_state": {"method": "r²SCAN", "program": "dft", "energy_above_hull_meV_per_atom": 59, "magnetic_order": "antiferromagnetic"}, "notes_on_the_results": {"notes": ["With 2% less and more volume (steps of 0.02 in ln V), and the shape and atoms relaxed, in the same magnetic order, the pressure changes by +4.50 and −4.12 GPa, which is a bulk modulus of 216 GPa. Each 1% of volume changes a by 0.31%, b by 0.33% and c by 0.35%.", "The integral of the spin density's size, which is 0.98 μB per atom, changes by −5.32% when squeezed and by +5.03% when stretched, so d ln m/d ln V is 2.59."]}, "run_times": {"this_property": ["r²SCAN relaxation in a fixed cell, 6 runs (12 atoms, 768 k-points, spin-polarised): from 26 s to 74 s (both of those: 3 steps) on 16 vCPUs, summing to 5.3 min."]}}